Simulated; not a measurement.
{"material": "amorphous Mg₀.₇La₀.₃O₁.₁₅ on 4H-SiC", "family": "amorphous insulators on GaN and silicon carbide", "design": {"channel": "4H-SiC", "host": "Mg", "guest": "La", "share": 0.3, "nitrogen": 0}, "what": "one periodic stack of amorphous Mg₀.₇La₀.₃O₁.₁₅ and 4H-SiC(0001), with two interfaces", "formula": "La14Mg33C120H24O66Si120", "method": "Quenched from the melt with the learned potential PET-MAD, and partly relaxed in r²SCAN with the channel's inner planes held. The barriers use this stack's line-up, HSE06 edges for the channel, and dielectric-dependent PBE0 edges for the vibrating glass. The channel is two mirrored halves, whose backs are capped with hydrogen and face each other across a gap.", "check_against_measurements": {"summary": "Barriers for holes were compared with 18 photoemission values from three groups, mostly of simple oxides on GaN. A change of insulator within one group's values was 0.63 eV off, against 1.03 eV for predicting no change, but among the metal oxides alone it was hardly better than predicting no change. Barriers for electrons failed the same check (1.6 eV off, no better than no change), and oxynitrides, the interface's own dipole and the other properties are unchecked.", "properties": {"barrier for holes": {"bar": "missed, with an error in a change of 0.63 eV, where 0.5 was allowed and predicting no change gives 1.03", "least_change_taken_as_resolved": "0.65 eV"}}, "failed": {"barrier for electrons": "an error in a change of 1.63 eV, against a bar of 0.50 and 1.60 for predicting no change"}}, "known_limit": "Against 12 measured cases on GaN and SiC, ten of this method's conduction edges were within about 0.8 eV, as often high as low. MgO's was about 3 eV too low, and that of an oxide of Al and Ti 1.5 eV too high. So a change in the barrier for electrons between insulators was no better than predicting none.", "caveats": ["By our own rule, a cell is partly crystallised if its cations' strongest Bragg peak is over half a perfect crystal's. Glassy ones have 0.15 to 0.4 of it, and some lie between.", "The hybrid's gaps of these glasses can miss those of real films by about 2 eV either way. Silica's is 9.9 eV against a measured 8.9 (Afanas'ev and Stesmans, 2000), and MgO's barriers on GaN are 2.3 eV for holes and 0.1 for electrons, against a measured 1.2 and 2.8 (Supardan and colleagues, 2019)."], "why_null": "On GaN, this method put the conduction edge about 3 eV too low for MgO, and 1.5 eV too high for an oxide of Al and Ti, so it gives no barrier for electrons for insulators like those.", "quench_ps": 14.1, "partly_crystallised": false, "strongest_bragg_peak_of_the_cations": 0.202, "barriers_ev": {"electrons": null, "holes": 2.259}, "r2scan_gap_at_one_k_point_ev": 0.901, "largest_force_left_ev_angstrom": 0.159, "structure_from_learned_potential": {"lattice_angstrom": [[9.228, 5.328, 0.0], [-9.228, 5.328, 0.0], [0.0, 0.0, 45.399]], "sites_fractional": [["Si", 0.9959, 0.4978, 0.6031], ["Si", 0.1691, 0.8306, 0.6047], ["Si", 0.0078, 0.0002, 0.6044], ["Si", 0.1646, 0.3341, 0.6043], ["Si", 0.3386, 0.6691, 0.6051], ["Si", 0.3385, 0.1638, 0.6045], ["Si", 0.501, 0.4974, 0.606], ["Si", 0.6767, 0.8351, 0.6039], ["Si", 0.5069, 0.0004, 0.6033], ["Si", 0.669, 0.3374, 0.602], ["Si", 0.8369, 0.667, 0.6033], ["Si", 0.8335, 0.1691, 0.6042], ["C", 0.1692, 0.6653, 0.5907], ["C", 0.3367, 0.997, 0.5905], ["C", 0.1721, 0.1688, 0.591], ["C", 0.3351, 0.5004, 0.5914], ["C", 0.5058, 0.8338, 0.5903], ["C", 0.4995, 0.3327, 0.5899], ["C", 0.6676, 0.6642, 0.5905], ["C", 0.8409, 0.004, 0.5905], ["C", 0.6683, 0.1678, 0.5895], ["C", 0.8344, 0.5017, 0.5883], ["C", 0.0047, 0.8336, 0.5899], ["C", 0.9996, 0.3327, 0.5897], ["Si", 0.1672, 0.6666, 0.5487], ["Si", 0.3337, 0.9994, 0.5485], ["Si", 0.1676, 0.1672, 0.5487], ["Si", 0.3338, 0.5002, 0.5489], ["Si", 0.5008, 0.8332, 0.5485], ["Si", 0.4994, 0.3334, 0.5483], ["Si", 0.6662, 0.6657, 0.5486], ["Si", 0.8349, 0.0009, 0.5486], ["Si", 0.6669, 0.1666, 0.548], ["Si", 0.8335, 0.5005, 0.5476], ["Si", 0.0008, 0.8334, 0.5483], ["Si", 0.9998, 0.3329, 0.5482], ["C", 0.1667, 0.5, 0.5344], ["C", 0.3333, 0.8333, 0.5344], ["C", 0.1667, 1.0, 0.5344], ["C", 0.3333, 0.3333, 0.5344], ["C", 0.5, 0.6667, 0.5344], ["C", 0.5, 0.1667, 0.5344], ["C", 0.6667, 0.5, 0.5344], ["C", 0.8333, 0.8333, 0.5344], ["C", 0.6667, 1.0, 0.5344], ["C", 0.8333, 0.3333, 0.5344], ["C", 0.0, 0.6667, 0.5344], ["C", 0.0, 0.1667, 0.5344], ["Si", 0.1667, 0.5, 0.4927], ["Si", 0.3333, 0.8333, 0.4927], ["Si", 0.1667, 1.0, 0.4927], ["Si", 0.3333, 0.3333, 0.4927], ["Si", 0.5, 0.6667, 0.4927], ["Si", 0.5, 0.1667, 0.4927], ["Si", 0.6667, 0.5, 0.4927], ["Si", 0.8333, 0.8333, 0.4927], ["Si", 0.6667, 1.0, 0.4927], ["Si", 0.8333, 0.3333, 0.4927], ["Si", 0.0, 0.6667, 0.4927], ["Si", 0.0, 0.1667, 0.4927], ["C", 0.1667, 0.6667, 0.4788], ["C", 0.3333, 0.0, 0.4788], ["C", 0.1667, 0.1667, 0.4788], ["C", 0.3333, 0.5, 0.4788], ["C", 0.5, 0.8333, 0.4788], ["C", 0.5, 0.3333, 0.4788], ["C", 0.6667, 0.6667, 0.4788], ["C", 0.8333, 0.0, 0.4788], ["C", 0.6667, 0.1667, 0.4788], ["C", 0.8333, 0.5, 0.4788], ["C", 0.0, 0.8333, 0.4788], ["C", 0.0, 0.3333, 0.4788], ["Si", 0.1667, 0.6667, 0.4372], ["Si", 0.3333, 0.0, 0.4372], ["Si", 0.1667, 0.1667, 0.4372], ["Si", 0.3333, 0.5, 0.4372], ["Si", 0.5, 0.8333, 0.4372], ["Si", 0.5, 0.3333, 0.4372], ["Si", 0.6667, 0.6667, 0.4372], ["Si", 0.8333, 0.0, 0.4372], ["Si", 0.6667, 0.1667, 0.4372], ["Si", 0.8333, 0.5, 0.4372], ["Si", 0.0, 0.8333, 0.4372], ["Si", 0.0, 0.3333, 0.4372], ["C", 1.0, 0.5, 0.4235], ["C", 0.1667, 0.8333, 0.4235], ["C", 0.0, 0.0, 0.4235], ["C", 0.1667, 0.3333, 0.4235], ["C", 0.3333, 0.6667, 0.4235], ["C", 0.3333, 0.1667, 0.4235], ["C", 0.5, 0.5, 0.4235], ["C", 0.6667, 0.8333, 0.4235], ["C", 0.5, 1.0, 0.4235], ["C", 0.6667, 0.3333, 0.4235], ["C", 0.8333, 0.6667, 0.4235], ["C", 0.8333, 0.1667, 0.4235], ["Si", 1.0, 0.5, 0.3818], ["Si", 0.1667, 0.8333, 0.3818], ["Si", 0.0, 0.0, 0.3818], ["Si", 0.1667, 0.3333, 0.3818], ["Si", 0.3333, 0.6667, 0.3818], ["Si", 0.3333, 0.1667, 0.3818], ["Si", 0.5, 0.5, 0.3818], ["Si", 0.6667, 0.8333, 0.3818], ["Si", 0.5, 1.0, 0.3818], ["Si", 0.6667, 0.3333, 0.3818], ["Si", 0.8333, 0.6667, 0.3818], ["Si", 0.8333, 0.1667, 0.3818], ["C", 0.1667, 0.6667, 0.3679], ["C", 0.3333, 0.0, 0.3679], ["C", 0.1667, 0.1667, 0.3679], ["C", 0.3333, 0.5, 0.3679], ["C", 0.5, 0.8333, 0.3679], ["C", 0.5, 0.3333, 0.3679], ["C", 0.6667, 0.6667, 0.3679], ["C", 0.8333, 0.0, 0.3679], ["C", 0.6667, 0.1667, 0.3679], ["C", 0.8333, 0.5, 0.3679], ["C", 0.0, 0.8333, 0.3679], ["C", 0.0, 0.3333, 0.3679], ["H", 0.1667, 0.6667, 0.3443], ["H", 0.3333, 0.0, 0.3443], ["H", 0.1667, 0.1667, 0.3443], ["H", 0.3333, 0.5, 0.3443], ["H", 0.5, 0.8333, 0.3443], ["H", 0.5, 0.3333, 0.3443], ["H", 0.6667, 0.6667, 0.3443], ["H", 0.8333, 0.0, 0.3443], ["H", 0.6667, 0.1667, 0.3443], ["H", 0.8333, 0.5, 0.3443], ["H", 0.0, 0.8333, 0.3443], ["H", 0.0, 0.3333, 0.3443], ["Si", 0.0066, 0.5071, 0.0009], ["Si", 0.1646, 0.8386, 0.0004], ["Si", 0.001, 0.0029, 0.9979], ["Si", 0.1669, 0.338, 0.9995], ["Si", 0.333, 0.6743, 0.0011], ["Si", 0.3351, 0.1721, 0.9991], ["Si", 0.4967, 0.5058, 0.9982], ["Si", 0.6667, 0.8367, 0.0032], ["Si", 0.4991, 0.0046, 0.001], ["Si", 0.6644, 0.3379, 0.9983], ["Si", 0.8344, 0.6698, 0.9974], ["Si", 0.8358, 0.1746, 0.0001], ["C", 0.1679, 0.6739, 0.0152], ["C", 0.3332, 0.0048, 0.0143], ["C", 0.1665, 0.1694, 0.0131], ["C", 0.3325, 0.5052, 0.0138], ["C", 0.5008, 0.8388, 0.015], ["C", 0.5004, 0.3398, 0.0131], ["C", 0.6672, 0.6682, 0.0131], ["C", 0.8362, 0.0059, 0.0134], ["C", 0.6669, 0.1721, 0.0136], ["C", 0.8337, 0.503, 0.0125], ["C", 0.9967, 0.836, 0.0134], ["C", 0.0018, 0.3375, 0.0145], ["Si", 0.1668, 0.6679, 0.0559], ["Si", 0.3332, 0.0009, 0.0554], ["Si", 0.1665, 0.1668, 0.0548], ["Si", 0.3331, 0.5004, 0.0552], ["Si", 0.5003, 0.8341, 0.0561], ["Si", 0.5001, 0.3346, 0.0548], ["Si", 0.6669, 0.6666, 0.0551], ["Si", 0.834, 0.0007, 0.0553], ["Si", 0.6667, 0.1681, 0.0552], ["Si", 0.8331, 0.5006, 0.0547], ["Si", 0.999, 0.8336, 0.0549], ["Si", 0.0004, 0.3339, 0.0556], ["C", 0.1667, 0.5, 0.0692], ["C", 0.3333, 0.8333, 0.0692], ["C", 0.1667, 1.0, 0.0692], ["C", 0.3333, 0.3333, 0.0692], ["C", 0.5, 0.6667, 0.0692], ["C", 0.5, 0.1667, 0.0692], ["C", 0.6667, 0.5, 0.0692], ["C", 0.8333, 0.8333, 0.0692], ["C", 0.6667, 1.0, 0.0692], ["C", 0.8333, 0.3333, 0.0692], ["C", 0.0, 0.6667, 0.0692], ["C", 0.0, 0.1667, 0.0692], ["Si", 0.1667, 0.5, 0.1109], ["Si", 0.3333, 0.8333, 0.1109], ["Si", 0.1667, 1.0, 0.1109], ["Si", 0.3333, 0.3333, 0.1109], ["Si", 0.5, 0.6667, 0.1109], ["Si", 0.5, 0.1667, 0.1109], ["Si", 0.6667, 0.5, 0.1109], ["Si", 0.8333, 0.8333, 0.1109], ["Si", 0.6667, 1.0, 0.1109], ["Si", 0.8333, 0.3333, 0.1109], ["Si", 0.0, 0.6667, 0.1109], ["Si", 0.0, 0.1667, 0.1109], ["C", 0.1667, 0.6667, 0.1248], ["C", 0.3333, 0.0, 0.1248], ["C", 0.1667, 0.1667, 0.1248], ["C", 0.3333, 0.5, 0.1248], ["C", 0.5, 0.8333, 0.1248], ["C", 0.5, 0.3333, 0.1248], ["C", 0.6667, 0.6667, 0.1248], ["C", 0.8333, 0.0, 0.1248], ["C", 0.6667, 0.1667, 0.1248], ["C", 0.8333, 0.5, 0.1248], ["C", 0.0, 0.8333, 0.1248], ["C", 0.0, 0.3333, 0.1248], ["Si", 0.1667, 0.6667, 0.1664], ["Si", 0.3333, 0.0, 0.1664], ["Si", 0.1667, 0.1667, 0.1664], ["Si", 0.3333, 0.5, 0.1664], ["Si", 0.5, 0.8333, 0.1664], ["Si", 0.5, 0.3333, 0.1664], ["Si", 0.6667, 0.6667, 0.1664], ["Si", 0.8333, 0.0, 0.1664], ["Si", 0.6667, 0.1667, 0.1664], ["Si", 0.8333, 0.5, 0.1664], ["Si", 0.0, 0.8333, 0.1664], ["Si", 0.0, 0.3333, 0.1664], ["C", 1.0, 0.5, 0.1801], ["C", 0.1667, 0.8333, 0.1801], ["C", 0.0, 0.0, 0.1801], ["C", 0.1667, 0.3333, 0.1801], ["C", 0.3333, 0.6667, 0.1801], ["C", 0.3333, 0.1667, 0.1801], ["C", 0.5, 0.5, 0.1801], ["C", 0.6667, 0.8333, 0.1801], ["C", 0.5, 1.0, 0.1801], ["C", 0.6667, 0.3333, 0.1801], ["C", 0.8333, 0.6667, 0.1801], ["C", 0.8333, 0.1667, 0.1801], ["Si", 1.0, 0.5, 0.2218], ["Si", 0.1667, 0.8333, 0.2218], ["Si", 0.0, 0.0, 0.2218], ["Si", 0.1667, 0.3333, 0.2218], ["Si", 0.3333, 0.6667, 0.2218], ["Si", 0.3333, 0.1667, 0.2218], ["Si", 0.5, 0.5, 0.2218], ["Si", 0.6667, 0.8333, 0.2218], ["Si", 0.5, 1.0, 0.2218], ["Si", 0.6667, 0.3333, 0.2218], ["Si", 0.8333, 0.6667, 0.2218], ["Si", 0.8333, 0.1667, 0.2218], ["C", 0.1667, 0.6667, 0.2357], ["C", 0.3333, 0.0, 0.2357], ["C", 0.1667, 0.1667, 0.2357], ["C", 0.3333, 0.5, 0.2357], ["C", 0.5, 0.8333, 0.2357], ["C", 0.5, 0.3333, 0.2357], ["C", 0.6667, 0.6667, 0.2357], ["C", 0.8333, 0.0, 0.2357], ["C", 0.6667, 0.1667, 0.2357], ["C", 0.8333, 0.5, 0.2357], ["C", 0.0, 0.8333, 0.2357], ["C", 0.0, 0.3333, 0.2357], ["H", 0.1667, 0.6667, 0.2593], ["H", 0.3333, 0.0, 0.2593], ["H", 0.1667, 0.1667, 0.2593], ["H", 0.3333, 0.5, 0.2593], ["H", 0.5, 0.8333, 0.2593], ["H", 0.5, 0.3333, 0.2593], ["H", 0.6667, 0.6667, 0.2593], ["H", 0.8333, 0.0, 0.2593], ["H", 0.6667, 0.1667, 0.2593], ["H", 0.8333, 0.5, 0.2593], ["H", 0.0, 0.8333, 0.2593], ["H", 0.0, 0.3333, 0.2593], ["O", 0.0274, 0.5116, 0.9657], ["Mg", 0.6243, 0.0449, 0.7916], ["Mg", 0.1029, 0.9481, 0.833], ["O", 0.1706, 0.3387, 0.9637], ["Mg", 0.3376, 0.8792, 0.8864], ["O", 0.3494, 0.6825, 0.6415], ["La", 0.679, 0.9515, 0.9387], ["O", 0.6548, 0.8977, 0.6954], ["O", 0.8188, 0.1721, 0.6404], ["O", 0.1782, 0.7071, 0.7548], ["O", 0.1539, 0.7348, 0.9102], ["O", 0.2106, 0.9905, 0.7426], ["O", 0.4448, 0.5539, 0.8961], ["La", 0.2893, 0.2945, 0.6717], ["Mg", 0.3426, 0.8377, 0.825], ["O", 0.3919, 0.6898, 0.8086], ["O", 0.4972, 0.4834, 0.6425], ["O", 0.0542, 0.4229, 0.8977], ["La", 0.2694, 0.5334, 0.9276], ["O", 0.0243, 0.4961, 0.8308], ["O", 0.4825, 0.2947, 0.7852], ["Mg", 0.9927, 0.5668, 0.7347], ["O", 0.6715, 0.1525, 0.9148], ["La", 0.6736, 0.2207, 0.868], ["O", 0.8942, 0.1831, 0.8531], ["O", 0.1524, 0.3353, 0.6408], ["O", 0.9615, 0.2398, 0.7776], ["O", 0.021, 0.9949, 0.6406], ["Mg", 0.0617, 0.5934, 0.8761], ["Mg", 0.6957, 0.4078, 0.7929], ["O", 0.0956, 0.1639, 0.7104], ["O", 0.0388, 0.0545, 0.8078], ["Mg", 0.4561, 0.1431, 0.8164], ["O", 0.5987, 0.6245, 0.8438], ["O", 0.1396, 0.8062, 0.8142], ["O", 0.2838, 0.4719, 0.6997], ["O", 0.1728, 0.8317, 0.6415], ["Mg", 0.2106, 0.8323, 0.7194], ["O", 0.8439, 0.8769, 0.7542], ["La", 0.6947, 0.5101, 0.6746], ["O", 0.721, 0.7932, 0.9103], ["O", 0.7928, 0.6006, 0.8112], ["La", 0.6333, 0.5453, 0.9218], ["O", 0.3346, 0.0288, 0.911], ["Mg", 0.3195, 0.1615, 0.8835], ["O", 0.6912, 0.8446, 0.6394], ["O", 0.5971, 0.2656, 0.6946], ["O", 0.4179, 0.9812, 0.7905], ["O", 0.3394, 0.6961, 0.966], ["Mg", 0.8478, 0.2834, 0.7494], ["Mg", 0.3474, 0.9837, 0.6599], ["Mg", 0.3147, 0.8448, 0.9422], ["Mg", 0.0009, 0.8097, 0.6634], ["Mg", 0.7245, 0.7813, 0.7192], ["O", 0.9307, 0.8709, 0.8581], ["Mg", 0.6623, 0.1929, 0.6597], ["O", 0.4941, 0.9998, 0.965], ["Mg", 0.8946, 0.0352, 0.7797], ["O", 0.3437, 0.1498, 0.6409], ["Mg", 0.9806, 0.6112, 0.8024], ["O", 0.6552, 0.3336, 0.9619], ["O", 0.8365, 0.1773, 0.9645], ["O", 0.1804, 0.2106, 0.9014], ["La", 0.871, 0.3753, 0.9321], ["Mg", 0.434, 0.5534, 0.7286], ["O", 0.4846, 0.9983, 0.8529], ["O", 0.9049, 0.8536, 0.6954], ["Mg", 0.3187, 0.6511, 0.7686], ["La", 0.2443, 0.2719, 0.7987], ["Mg", 0.8022, 0.6606, 0.8532], ["La", 0.5505, 0.7782, 0.8709], ["Mg", 0.026, 0.9707, 0.7286], ["O", 0.2873, 0.4507, 0.7608], ["O", 0.9868, 0.3939, 0.7179], ["La", 0.885, 0.0445, 0.6731], ["O", 0.2807, 0.7075, 0.8612], ["O", 0.2497, 0.3845, 0.843], ["La", 0.4753, 0.1727, 0.7364], ["O", 0.6879, 0.2359, 0.814], ["O", 0.493, 0.5196, 0.9627], ["Mg", 0.9092, 0.2975, 0.816], ["O", 0.8321, 0.668, 0.9612], ["O", 0.9786, 0.4899, 0.6383], ["O", 0.045, 0.6891, 0.6983], ["O", 0.5092, 0.7457, 0.7482], ["Mg", 0.0851, 0.2824, 0.8745], ["O", 0.8639, 0.4626, 0.7676], ["O", 0.7255, 0.944, 0.8082], ["Mg", 0.548, 0.9216, 0.7258], ["Mg", 0.1754, 0.1787, 0.9435], ["Mg", 0.4918, 0.1528, 0.9396], ["La", 0.1372, 0.5475, 0.6729], ["Mg", 0.2309, 0.5518, 0.8337], ["O", 0.3967, 0.9445, 0.7015], ["Mg", 0.8858, 0.0081, 0.8388], ["O", 0.5241, 0.3313, 0.8814], ["O", 0.5165, 0.002, 0.6408], ["O", 0.8582, 0.5768, 0.8892], ["Mg", 0.22, 0.8849, 0.7765], ["Mg", 0.1322, 0.3442, 0.7304], ["O", 0.4571, 0.8277, 0.9131], ["La", 0.0074, 0.8224, 0.9232], ["O", 0.612, 0.5664, 0.7175], ["O", 0.1603, 0.8432, 0.9651], ["O", 0.2942, 0.1273, 0.8394], ["O", 0.6504, 0.1074, 0.749], ["La", 0.6371, 0.7056, 0.7928], ["O", 0.6702, 0.3449, 0.6375], ["O", 0.3405, 0.1771, 0.9634], ["Mg", 0.5305, 0.832, 0.6597], ["O", 0.0034, 0.0054, 0.9618], ["O", 0.8444, 0.6698, 0.6391], ["Mg", 0.4432, 0.4428, 0.8616]]}, "structure_after_r2scan": {"lattice_angstrom": [[9.228, 5.328, 0.0], [-9.228, 5.328, 0.0], [0.0, 0.0, 45.399]], "sites_fractional": [["Si", 0.9951, 0.4981, 0.604], ["Si", 0.1691, 0.8316, 0.6044], ["Si", 0.0017, 0.0018, 0.6032], ["Si", 0.17, 0.3316, 0.6044], ["Si", 0.335, 0.665, 0.6045], ["Si", 0.3333, 0.1602, 0.6031], ["Si", 0.5033, 0.5026, 0.6036], ["Si", 0.672, 0.8353, 0.6042], ["Si", 0.5009, 0.9943, 0.603], ["Si", 0.6655, 0.3358, 0.6034], ["Si", 0.833, 0.6657, 0.6018], ["Si", 0.8335, 0.1674, 0.6055], ["C", 0.1665, 0.6644, 0.5909], ["C", 0.335, 0.9956, 0.5896], ["C", 0.169, 0.1658, 0.5899], ["C", 0.3344, 0.4995, 0.5902], ["C", 0.5016, 0.8304, 0.5899], ["C", 0.4984, 0.332, 0.5899], ["C", 0.6683, 0.6681, 0.5894], ["C", 0.8358, 0.0032, 0.5901], ["C", 0.6666, 0.1665, 0.5909], ["C", 0.8318, 0.4987, 0.5889], ["C", 0.0029, 0.8341, 0.59], ["C", 0.0009, 0.3325, 0.5912], ["Si", 0.1666, 0.6663, 0.5488], ["Si", 0.3335, 0.9988, 0.5481], ["Si", 0.167, 0.1668, 0.5483], ["Si", 0.3333, 0.4999, 0.5486], ["Si", 0.5001, 0.8324, 0.5484], ["Si", 0.4995, 0.3331, 0.5483], ["Si", 0.6666, 0.667, 0.5481], ["Si", 0.8338, 0.001, 0.5485], ["Si", 0.6668, 0.1666, 0.5486], ["Si", 0.8329, 0.4995, 0.5479], ["Si", 0.0009, 0.8336, 0.5483], ["Si", 0.0, 0.3328, 0.5489], ["C", 0.1667, 0.5, 0.5344], ["C", 0.3333, 0.8333, 0.5344], ["C", 0.1667, 1.0, 0.5344], ["C", 0.3333, 0.3333, 0.5344], ["C", 0.5, 0.6667, 0.5344], ["C", 0.5, 0.1667, 0.5344], ["C", 0.6667, 0.5, 0.5344], ["C", 0.8333, 0.8333, 0.5344], ["C", 0.6667, 1.0, 0.5344], ["C", 0.8333, 0.3333, 0.5344], ["C", 0.0, 0.6667, 0.5344], ["C", 0.0, 0.1667, 0.5344], ["Si", 0.1667, 0.5, 0.4927], ["Si", 0.3333, 0.8333, 0.4927], ["Si", 0.1667, 1.0, 0.4927], ["Si", 0.3333, 0.3333, 0.4927], ["Si", 0.5, 0.6667, 0.4927], ["Si", 0.5, 0.1667, 0.4927], ["Si", 0.6667, 0.5, 0.4927], ["Si", 0.8333, 0.8333, 0.4927], ["Si", 0.6667, 1.0, 0.4927], ["Si", 0.8333, 0.3333, 0.4927], ["Si", 0.0, 0.6667, 0.4927], ["Si", 0.0, 0.1667, 0.4927], ["C", 0.1667, 0.6667, 0.4788], ["C", 0.3333, 0.0, 0.4788], ["C", 0.1667, 0.1667, 0.4788], ["C", 0.3333, 0.5, 0.4788], ["C", 0.5, 0.8333, 0.4788], ["C", 0.5, 0.3333, 0.4788], ["C", 0.6667, 0.6667, 0.4788], ["C", 0.8333, 0.0, 0.4788], ["C", 0.6667, 0.1667, 0.4788], ["C", 0.8333, 0.5, 0.4788], ["C", 0.0, 0.8333, 0.4788], ["C", 0.0, 0.3333, 0.4788], ["Si", 0.1667, 0.6667, 0.4372], ["Si", 0.3333, 0.0, 0.4372], ["Si", 0.1667, 0.1667, 0.4372], ["Si", 0.3333, 0.5, 0.4372], ["Si", 0.5, 0.8333, 0.4372], ["Si", 0.5, 0.3333, 0.4372], ["Si", 0.6667, 0.6667, 0.4372], ["Si", 0.8333, 0.0, 0.4372], ["Si", 0.6667, 0.1667, 0.4372], ["Si", 0.8333, 0.5, 0.4372], ["Si", 0.0, 0.8333, 0.4372], ["Si", 0.0, 0.3333, 0.4372], ["C", 1.0, 0.5, 0.4235], ["C", 0.1667, 0.8333, 0.4235], ["C", 0.0, 0.0, 0.4235], ["C", 0.1667, 0.3333, 0.4235], ["C", 0.3333, 0.6667, 0.4235], ["C", 0.3333, 0.1667, 0.4235], ["C", 0.5, 0.5, 0.4235], ["C", 0.6667, 0.8333, 0.4235], ["C", 0.5, 1.0, 0.4235], ["C", 0.6667, 0.3333, 0.4235], ["C", 0.8333, 0.6667, 0.4235], ["C", 0.8333, 0.1667, 0.4235], ["Si", 1.0, 0.5, 0.3818], ["Si", 0.1667, 0.8333, 0.3818], ["Si", 0.0, 0.0, 0.3818], ["Si", 0.1667, 0.3333, 0.3818], ["Si", 0.3333, 0.6667, 0.3818], ["Si", 0.3333, 0.1667, 0.3818], ["Si", 0.5, 0.5, 0.3818], ["Si", 0.6667, 0.8333, 0.3818], ["Si", 0.5, 1.0, 0.3818], ["Si", 0.6667, 0.3333, 0.3818], ["Si", 0.8333, 0.6667, 0.3818], ["Si", 0.8333, 0.1667, 0.3818], ["C", 0.1667, 0.6667, 0.3679], ["C", 0.3333, 0.0, 0.3679], ["C", 0.1667, 0.1667, 0.3679], ["C", 0.3333, 0.5, 0.3679], ["C", 0.5, 0.8333, 0.3679], ["C", 0.5, 0.3333, 0.3679], ["C", 0.6667, 0.6667, 0.3679], ["C", 0.8333, 0.0, 0.3679], ["C", 0.6667, 0.1667, 0.3679], ["C", 0.8333, 0.5, 0.3679], ["C", 0.0, 0.8333, 0.3679], ["C", 0.0, 0.3333, 0.3679], ["H", 0.1667, 0.6667, 0.3443], ["H", 0.3333, 0.0, 0.3443], ["H", 0.1667, 0.1667, 0.3443], ["H", 0.3333, 0.5, 0.3443], ["H", 0.5, 0.8333, 0.3443], ["H", 0.5, 0.3333, 0.3443], ["H", 0.6667, 0.6667, 0.3443], ["H", 0.8333, 0.0, 0.3443], ["H", 0.6667, 0.1667, 0.3443], ["H", 0.8333, 0.5, 0.3443], ["H", 0.0, 0.8333, 0.3443], ["H", 0.0, 0.3333, 0.3443], ["Si", 0.0044, 0.5028, 0.9999], ["Si", 0.1629, 0.8341, 0.9998], ["Si", 0.9986, 0.9966, 0.9986], ["Si", 0.1646, 0.3334, 0.999], ["Si", 0.3296, 0.6684, 0.0011], ["Si", 0.3334, 0.1678, 0.9985], ["Si", 0.4935, 0.5013, 0.999], ["Si", 0.6656, 0.8319, 0.0096], ["Si", 0.4978, 0.0031, 0.0004], ["Si", 0.6629, 0.3345, 0.9976], ["Si", 0.8349, 0.6666, 0.9972], ["Si", 0.8325, 0.17, 0.9998], ["C", 0.1659, 0.6699, 0.0148], ["C", 0.3318, 0.0012, 0.0138], ["C", 0.1648, 0.1656, 0.0127], ["C", 0.3298, 0.501, 0.0138], ["C", 0.4997, 0.8356, 0.0145], ["C", 0.4986, 0.3361, 0.0127], ["C", 0.6662, 0.6645, 0.0132], ["C", 0.8334, 0.0012, 0.0134], ["C", 0.6651, 0.1692, 0.0132], ["C", 0.8323, 0.4998, 0.012], ["C", 0.996, 0.8319, 0.0135], ["C", 0.9994, 0.3332, 0.0139], ["Si", 0.1659, 0.6667, 0.0556], ["Si", 0.3329, 0.0008, 0.0551], ["Si", 0.1668, 0.1662, 0.0546], ["Si", 0.3317, 0.499, 0.0552], ["Si", 0.4992, 0.8338, 0.0567], ["Si", 0.4994, 0.3333, 0.0546], ["Si", 0.6669, 0.6651, 0.056], ["Si", 0.8344, 0.001, 0.0563], ["Si", 0.6664, 0.1683, 0.055], ["Si", 0.8333, 0.4999, 0.0544], ["Si", 0.9996, 0.8327, 0.055], ["Si", 1.0, 0.3336, 0.0552], ["C", 0.1667, 0.5, 0.0692], ["C", 0.3333, 0.8333, 0.0692], ["C", 0.1667, 1.0, 0.0692], ["C", 0.3333, 0.3333, 0.0692], ["C", 0.5, 0.6667, 0.0692], ["C", 0.5, 0.1667, 0.0692], ["C", 0.6667, 0.5, 0.0692], ["C", 0.8333, 0.8333, 0.0692], ["C", 0.6667, 1.0, 0.0692], ["C", 0.8333, 0.3333, 0.0692], ["C", 0.0, 0.6667, 0.0692], ["C", 0.0, 0.1667, 0.0692], ["Si", 0.1667, 0.5, 0.1109], ["Si", 0.3333, 0.8333, 0.1109], ["Si", 0.1667, 1.0, 0.1109], ["Si", 0.3333, 0.3333, 0.1109], ["Si", 0.5, 0.6667, 0.1109], ["Si", 0.5, 0.1667, 0.1109], ["Si", 0.6667, 0.5, 0.1109], ["Si", 0.8333, 0.8333, 0.1109], ["Si", 0.6667, 1.0, 0.1109], ["Si", 0.8333, 0.3333, 0.1109], ["Si", 0.0, 0.6667, 0.1109], ["Si", 0.0, 0.1667, 0.1109], ["C", 0.1667, 0.6667, 0.1248], ["C", 0.3333, 0.0, 0.1248], ["C", 0.1667, 0.1667, 0.1248], ["C", 0.3333, 0.5, 0.1248], ["C", 0.5, 0.8333, 0.1248], ["C", 0.5, 0.3333, 0.1248], ["C", 0.6667, 0.6667, 0.1248], ["C", 0.8333, 0.0, 0.1248], ["C", 0.6667, 0.1667, 0.1248], ["C", 0.8333, 0.5, 0.1248], ["C", 0.0, 0.8333, 0.1248], ["C", 0.0, 0.3333, 0.1248], ["Si", 0.1667, 0.6667, 0.1664], ["Si", 0.3333, 0.0, 0.1664], ["Si", 0.1667, 0.1667, 0.1664], ["Si", 0.3333, 0.5, 0.1664], ["Si", 0.5, 0.8333, 0.1664], ["Si", 0.5, 0.3333, 0.1664], ["Si", 0.6667, 0.6667, 0.1664], ["Si", 0.8333, 0.0, 0.1664], ["Si", 0.6667, 0.1667, 0.1664], ["Si", 0.8333, 0.5, 0.1664], ["Si", 0.0, 0.8333, 0.1664], ["Si", 0.0, 0.3333, 0.1664], ["C", 1.0, 0.5, 0.1801], ["C", 0.1667, 0.8333, 0.1801], ["C", 0.0, 0.0, 0.1801], ["C", 0.1667, 0.3333, 0.1801], ["C", 0.3333, 0.6667, 0.1801], ["C", 0.3333, 0.1667, 0.1801], ["C", 0.5, 0.5, 0.1801], ["C", 0.6667, 0.8333, 0.1801], ["C", 0.5, 1.0, 0.1801], ["C", 0.6667, 0.3333, 0.1801], ["C", 0.8333, 0.6667, 0.1801], ["C", 0.8333, 0.1667, 0.1801], ["Si", 1.0, 0.5, 0.2218], ["Si", 0.1667, 0.8333, 0.2218], ["Si", 0.0, 0.0, 0.2218], ["Si", 0.1667, 0.3333, 0.2218], ["Si", 0.3333, 0.6667, 0.2218], ["Si", 0.3333, 0.1667, 0.2218], ["Si", 0.5, 0.5, 0.2218], ["Si", 0.6667, 0.8333, 0.2218], ["Si", 0.5, 1.0, 0.2218], ["Si", 0.6667, 0.3333, 0.2218], ["Si", 0.8333, 0.6667, 0.2218], ["Si", 0.8333, 0.1667, 0.2218], ["C", 0.1667, 0.6667, 0.2357], ["C", 0.3333, 0.0, 0.2357], ["C", 0.1667, 0.1667, 0.2357], ["C", 0.3333, 0.5, 0.2357], ["C", 0.5, 0.8333, 0.2357], ["C", 0.5, 0.3333, 0.2357], ["C", 0.6667, 0.6667, 0.2357], ["C", 0.8333, 0.0, 0.2357], ["C", 0.6667, 0.1667, 0.2357], ["C", 0.8333, 0.5, 0.2357], ["C", 0.0, 0.8333, 0.2357], ["C", 0.0, 0.3333, 0.2357], ["H", 0.1667, 0.6667, 0.2593], ["H", 0.3333, 0.0, 0.2593], ["H", 0.1667, 0.1667, 0.2593], ["H", 0.3333, 0.5, 0.2593], ["H", 0.5, 0.8333, 0.2593], ["H", 0.5, 0.3333, 0.2593], ["H", 0.6667, 0.6667, 0.2593], ["H", 0.8333, 0.0, 0.2593], ["H", 0.6667, 0.1667, 0.2593], ["H", 0.8333, 0.5, 0.2593], ["H", 0.0, 0.8333, 0.2593], ["H", 0.0, 0.3333, 0.2593], ["O", 0.0229, 0.5056, 0.9647], ["Mg", 0.6079, 0.9674, 0.7941], ["Mg", 0.0911, 0.8662, 0.834], ["O", 0.169, 0.3318, 0.9629], ["Mg", 0.3149, 0.827, 0.8853], ["O", 0.338, 0.6672, 0.641], ["La", 0.6682, 0.9349, 0.9383], ["O", 0.6522, 0.8515, 0.6978], ["O", 0.821, 0.1676, 0.6425], ["O", 0.1637, 0.618, 0.7553], ["O", 0.123, 0.692, 0.9073], ["O", 0.1869, 0.8969, 0.7422], ["O", 0.4328, 0.5173, 0.8989], ["La", 0.3882, 0.3294, 0.6698], ["Mg", 0.3212, 0.7554, 0.8255], ["O", 0.3685, 0.6032, 0.8108], ["O", 0.5115, 0.5058, 0.6394], ["O", 0.0486, 0.3716, 0.8989], ["La", 0.2612, 0.5306, 0.927], ["O", 0.0053, 0.4172, 0.8328], ["O", 0.4559, 0.2081, 0.7861], ["Mg", 0.9821, 0.4667, 0.7367], ["O", 0.6631, 0.1266, 0.9141], ["La", 0.6416, 0.1883, 0.8691], ["O", 0.879, 0.1013, 0.8561], ["O", 0.1789, 0.3304, 0.6407], ["O", 0.9329, 0.1527, 0.7833], ["O", 0.0028, 0.0007, 0.6394], ["Mg", 0.0398, 0.5316, 0.8749], ["Mg", 0.6715, 0.3212, 0.7927], ["O", 0.0676, 0.083, 0.7136], ["O", 0.0254, 0.9706, 0.8091], ["Mg", 0.433, 0.0536, 0.8173], ["O", 0.5907, 0.5687, 0.8473], ["O", 0.1168, 0.7193, 0.8146], ["O", 0.2752, 0.4183, 0.702], ["O", 0.1728, 0.8387, 0.6413], ["Mg", 0.1869, 0.7406, 0.7186], ["O", 0.8248, 0.7971, 0.7543], ["La", 0.7922, 0.525, 0.6764], ["O", 0.715, 0.7763, 0.9104], ["O", 0.7655, 0.513, 0.8121], ["La", 0.6281, 0.5261, 0.9256], ["O", 0.3229, 0.9829, 0.9112], ["Mg", 0.2903, 0.1041, 0.8839], ["O", 0.6801, 0.8479, 0.6397], ["O", 0.4999, 0.1574, 0.69], ["O", 0.3961, 0.8944, 0.7906], ["O", 0.3404, 0.6928, 0.966], ["Mg", 0.8293, 0.1934, 0.753], ["Mg", 0.348, 0.9833, 0.663], ["Mg", 0.3141, 0.8386, 0.9423], ["Mg", 0.0004, 0.8339, 0.6553], ["Mg", 0.7117, 0.7212, 0.717], ["O", 0.9267, 0.7918, 0.8611], ["Mg", 0.6441, 0.169, 0.6574], ["O", 0.4921, 0.9945, 0.9643], ["Mg", 0.8798, 0.9525, 0.7814], ["O", 0.3327, 0.1402, 0.639], ["Mg", 0.9556, 0.5229, 0.8035], ["O", 0.6523, 0.3283, 0.9609], ["O", 0.829, 0.1606, 0.9641], ["O", 0.1246, 0.1023, 0.9037], ["La", 0.8679, 0.3562, 0.9314], ["Mg", 0.4283, 0.4828, 0.7304], ["O", 0.4637, 0.9276, 0.8517], ["O", 0.8968, 0.7862, 0.6932], ["Mg", 0.3022, 0.5654, 0.7705], ["La", 0.2252, 0.1968, 0.8022], ["Mg", 0.7846, 0.5836, 0.8536], ["La", 0.5442, 0.7408, 0.8709], ["Mg", 0.0076, 0.8924, 0.7284], ["O", 0.2768, 0.3673, 0.7621], ["O", 0.9547, 0.2863, 0.7189], ["La", 0.8752, 0.0286, 0.6772], ["O", 0.264, 0.6394, 0.8637], ["O", 0.234, 0.3085, 0.8482], ["La", 0.4401, 0.0804, 0.737], ["O", 0.6674, 0.1593, 0.816], ["O", 0.493, 0.5188, 0.9635], ["Mg", 0.8848, 0.2134, 0.8207], ["O", 0.8279, 0.6652, 0.9611], ["O", 0.9789, 0.4951, 0.6398], ["O", 0.0138, 0.5827, 0.7016], ["O", 0.4968, 0.6674, 0.7507], ["Mg", 0.0584, 0.2117, 0.8786], ["O", 0.8449, 0.3781, 0.7688], ["O", 0.7096, 0.8629, 0.8111], ["Mg", 0.5285, 0.8426, 0.7285], ["Mg", 0.1619, 0.162, 0.9451], ["Mg", 0.4817, 0.1418, 0.9376], ["La", 0.1437, 0.4915, 0.6702], ["Mg", 0.2113, 0.4742, 0.8381], ["O", 0.378, 0.8507, 0.7016], ["Mg", 0.879, 0.9315, 0.8418], ["O", 0.489, 0.2763, 0.8883], ["O", 0.5026, 0.9853, 0.6401], ["O", 0.8182, 0.466, 0.8847], ["Mg", 0.1973, 0.7933, 0.7764], ["Mg", 0.1264, 0.2705, 0.7287], ["O", 0.4462, 0.798, 0.9128], ["La", 0.0148, 0.8289, 0.9219], ["O", 0.5975, 0.5049, 0.7094], ["O", 0.1577, 0.836, 0.9643], ["O", 0.2784, 0.0489, 0.8414], ["O", 0.6275, 0.0297, 0.7512], ["La", 0.6203, 0.63, 0.7948], ["O", 0.6641, 0.3404, 0.6399], ["O", 0.3357, 0.1686, 0.9624], ["Mg", 0.5134, 0.8125, 0.6627], ["O", 0.9926, 0.9934, 0.9626], ["O", 0.8402, 0.6687, 0.6376], ["Mg", 0.4303, 0.3988, 0.8665]]}, "definitions": "The barrier for holes is the channel's valence edge less the insulator's, and that for electrons is the insulator's conduction edge less the channel's. By our own rule, the glass's valence edge passes over one filled level for every 20 anions, which in oxides usually puts it 0.2 to 0.7 eV under the highest, and with nitrogen can put it further. Its conduction edge passes over up to as many empty levels that are spread over fewer than ten atoms.", "run_times": ["r²SCAN and HSE06 on the channel's crystal (8 atoms): 8 s on 16 vCPUs (Intel Xeon).", "melt, quench and vibrations of the glass with PET-MAD, 6 runs (114 atoms): 1,351 to 1,488 s each on 4 vCPUs (Intel Xeon).", "r²SCAN relaxation of the glass in the DFT code, 6 runs (114 atoms): 117 to 315 s each on 16 vCPUs (AMD EPYC, Intel Xeon).", "levels of the glass in the DFT code, once with HSE06 and twice with dielectric-dependent PBE0, 6 runs (114 atoms): 293 to 577 s each on 16 vCPUs (AMD EPYC, Intel Xeon).", "melt and quench of the insulator on the channel with PET-MAD, 10 runs (281 atoms): 624 to 1,552 s each on 16 vCPUs (AMD EPYC, Intel Xeon).", "r²SCAN relaxation of the stack in the DFT code, 10 runs (377 atoms): 259 to 656 s each on 16 vCPUs (Intel Xeon)."]}